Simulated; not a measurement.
{"formula": "Ac2CoFeO6", "space_group": "P4/mmm", "property": "electric field gradients and quadrupole couplings", "method": {"name": "r²SCAN+U (U = 2.3 eV on Co and 2.5 eV on Fe)", "program": "dft", "known_error": "In our tests on 74 crystals, none a known magnet or with a U, 83 quadrupole couplings lay typically 10% from the measured ones, but small ones can be far off, and in four salts with nearly degenerate d orbitals Fe's Mössbauer splittings were mostly 1.6 to 3 times too large."}, "notes": ["The gradients are for atoms at rest. Vzz is the tensor's principal value of largest size. A coupling is the size of eQVzz/h, for the isotope's tabulated quadrupole moment Q (Stone, IAEA, INDC(NDS)-0833, 2021). A site's number counts its element's sites in the structure's order.", "We haven't compared a gradient at Ac with measurement, so the known error doesn't cover it.", "The values leave out spin–orbit coupling.", "The remaining notes are on the crystal's structure and ground state.", "In our tests on oxides, the gap in r²SCAN with a U missed measured ones by 0.5 eV on average, and was about as often too wide as too narrow.", "r²SCAN+U can choose the wrong magnetic order, or give one to a crystal that really has none."], "caution": "Some of these results are doubtful; see the notes after them.", "values": {"sites": {"Co": {"Vzz_1e21_V_per_m2": 4.06, "asymmetry": 0.76, "Vzz_axis": "towards a neighbouring O", "isotope": "59Co", "quadrupole_coupling_size_MHz": 41.3, "highest_NQR_line_MHz": 8.29}, "Fe": {"Vzz_1e21_V_per_m2": -2.38, "asymmetry": 0.01}, "Ac": {"Vzz_1e21_V_per_m2": 4.9, "asymmetry": 0.81}, "O1": {"Vzz_1e21_V_per_m2": 9.65, "asymmetry": 0.09, "isotope": "17O", "quadrupole_coupling_size_MHz": 5.97, "highest_NQR_line_MHz": 1.79}, "O2": {"Vzz_1e21_V_per_m2": 3.86, "asymmetry": 0.01, "isotope": "17O", "quadrupole_coupling_size_MHz": 2.39, "highest_NQR_line_MHz": 0.717}, "O3": {"Vzz_1e21_V_per_m2": 7.24, "asymmetry": 0.05, "isotope": "17O", "quadrupole_coupling_size_MHz": 4.48, "highest_NQR_line_MHz": 1.34}}}, "structure": {"cell": {"a": 5.541, "c": 3.939}, "sites": [["Co", "1a", 0, 0, 0], ["Fe", "1c", 0.5, 0.5, 0], ["Ac", "2e", 0, 0.5, 0.5], ["O", "1b", 0, 0, 0.5], ["O", "1d", 0.5, 0.5, 0.5], ["O", "4j", 0.2457, 0.2457, 0]], "relaxed_in": "r²SCAN+U (U = 2.3 eV on Co and 2.5 eV on Fe)", "starting_structure": "a calculated one from the Alexandria database"}, "ground_state": {"method": "r²SCAN+U", "program": "dft", "energy_above_hull_meV_per_atom": 8, "magnetic_order": "antiferromagnetic"}, "notes_on_the_results": {"notes": ["By Löwdin's projections, Co's d orbitals hold 7.20 electrons, and dxy + dx²−y² − (dxz + dyz)/2 − dz² is +0.08, with z along the axis of Vzz. These counts move charge from anions to cations, so they compare only between sites with like neighbours, and to about 0.03 electron. A positive imbalance makes Vzz more positive, but uneven p orbitals, which aren't counted, often outweigh it.", "The gradients are those of the magnetic state, whose order, uneven filling of the orbitals or slight distortion can give a site a gradient or an asymmetry that the structure's symmetry forbids. Where it makes a site's atoms differ, the largest is given. Vzz runs from −4.20 to +4.90 at Ac. An NQR line leaves out the hyperfine field of that order, which would split it.", "Where the asymmetry is near 1, Vzz's sign and axis say little.", "The remaining notes are on the crystal's structure and ground state.", "The crystal lies 8 meV per atom above another structure of this formula, one from our own calculations in space group C2/m."]}, "run_times": {"this_property": ["r²SCAN+U single point with electric field gradients (20 atoms, 150 k-points, spin-polarised): 26 s on 16 vCPUs (AMD EPYC).", "r²SCAN+U single point (20 atoms, 150 k-points, spin-polarised): 37 s on 16 vCPUs (Intel Xeon).", "Together these used 17 vCPU-minutes."]}}